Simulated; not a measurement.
{"material": "amorphous Si₀.₇Y₀.₃O₁.₈₅ on GaAs", "family": "amorphous insulators on silicon, germanium and other cubic channels", "design": {"channel": "GaAs", "host": "Si", "guest": "Y", "share": 0.3, "nitrogen": 0}, "what": "one periodic stack of amorphous Si₀.₇Y₀.₃O₁.₈₅ and GaAs(001), with two interfaces", "formula": "Ga48Y14As40O99Si33", "method": "A stack is periodic, with two abrupt interfaces on GaAs(001), and has no native oxide, interlayer, hydrogen or fixed charge. Both of the channel's faces end in Ga. The insulator has just enough extra anions to take the electrons of the faces' cut bonds. The insulator was melted and quenched between the faces by the learned potential PET-MAD, with every mass set to 25 u, under restraints that keep the channel whole, its back bonds free of anions, the anions apart and the film unpolarised. Then r²SCAN relaxed it for up to about eight steps at one k-point, with the channel's inner planes held, and lined up the two sides by the potentials at their atoms. The insulator's edges are medians over 6 cells of the glass alone, which PET-MAD quenched and r²SCAN relaxed. They are from PBE0 with 1/ε∞ of exact exchange, in one snapshot of PET-MAD's zero-point and 300 K vibrations. The channel's edges are HSE06's at r²SCAN's lattice, with the valence edge raised as spin–orbit coupling raises r²SCAN's. The code is our DFT code, but for the channel's lattice and spin–orbit shift and the glass's ε∞, which are VASP's.", "check_against_measurements": {"summary": "This method failed its check, against internal photoemission from one group on 12 channels and photoemission from seven groups on silicon. Between channels, a change in the insulator's conduction edge over the channel's valence edge was 0.68 eV off (root mean square), where 0.5 was allowed and predicting no change gives 0.70. A change of insulator was 0.69 eV off for electrons, against 0.64, and 0.87 for holes, against 0.92. Without silica, both were about twice as far off as predicting no change. Against internal photoemission, the conduction edges of insulators other than silica lay 0.5 eV too low on silicon, on average, and 0.5 eV too high on germanium. Barriers for holes were 0.7 eV too high on average, and Al₂O₃'s and HfO₂'s on silicon 0.9 to 2.3 eV too high. Nine of the alloy channels weren't compared, SiGe among them. The channel's gap, which the barrier for electrons subtracts, is unchecked, as are the density, the permittivity and the bonds.", "properties": {}}, "caveats": ["The potential feels no long-range field, and it sets where the ions near the interface end up, and so the interface's dipole. Melting eight pairs again in r²SCAN moved their mean barriers by up to 0.7 eV, and the standard errors leave that out.", "A stack has a gap if r²SCAN gives it over 0.3 eV at its one k-point. The others are averaged in, and the mean is unsound if they are the majority.", "By our own rule, a cell is partly crystallised if its cations' strongest Bragg peak is over half a perfect crystal's. Glassy ones have 0.15 to 0.4 of it, and some lie between.", "The hybrid's gaps of these glasses can miss those of real films by about 2 eV either way. Silica's is 9.9 eV against a measured 8.9 (Afanas'ev and Stesmans, 2000)."], "this_stack": {"electron_barrier_ev": 3.716, "hole_barrier_ev": 2.864, "r2scan_gap_at_one_k_point_ev": 1.622}, "mean_of_all_stacks": {"electron_barrier_ev": 2.963, "hole_barrier_ev": 3.616, "percent_with_a_gap": 100.0}, "partly_crystallised": false, "strongest_bragg_peak_of_the_cations": 0.196, "mean_atom_of_the_channel_faces": {"bonds_to_insulator_anions": 1.812, "bonds_to_insulator_cations": 0.062, "bonds_along_the_face": 0.0, "share_with_under_four_bonds": 0.188}, "largest_force_left_ev_angstrom": 0.051, "quench_ps": 13.8, "structure_from_learned_potential": {"lattice_angstrom": [[11.336, 0.0, 0.0], [0.0, 11.336, 0.0], [0.0, 0.0, 32.733]], "sites_fractional": [["Ga", 0.0301, 0.9935, 0.4344], ["Ga", 0.2527, 0.2651, 0.4223], ["Ga", 0.0229, 0.5434, 0.4299], ["Ga", 0.267, 0.7172, 0.4271], ["Ga", 0.5297, 0.0211, 0.4392], ["Ga", 0.7239, 0.2167, 0.4227], ["Ga", 0.498, 0.4625, 0.4399], ["Ga", 0.7218, 0.7554, 0.4393], ["As", 0.1213, 0.3924, 0.3866], ["As", 0.379, 0.119, 0.3912], ["As", 0.142, 0.8673, 0.3891], ["As", 0.3996, 0.6047, 0.3885], ["As", 0.6294, 0.3754, 0.3884], ["As", 0.8947, 0.1211, 0.3937], ["As", 0.6293, 0.8879, 0.3901], ["As", 0.8655, 0.6402, 0.3918], ["Ga", 0.005, 0.2556, 0.3461], ["Ga", 0.255, 0.0026, 0.3458], ["Ga", 0.9972, 0.7526, 0.347], ["Ga", 0.2563, 0.504, 0.3446], ["Ga", 0.4982, 0.248, 0.3465], ["Ga", 0.7567, 0.001, 0.3465], ["Ga", 0.5074, 0.7544, 0.3475], ["Ga", 0.7562, 0.5066, 0.3468], ["As", 0.125, 0.125, 0.303], ["As", 0.375, 0.375, 0.303], ["As", 0.125, 0.625, 0.303], ["As", 0.375, 0.875, 0.303], ["As", 0.625, 0.125, 0.303], ["As", 0.875, 0.375, 0.303], ["As", 0.625, 0.625, 0.303], ["As", 0.875, 0.875, 0.303], ["Ga", 0.0, 0.0, 0.2598], ["Ga", 0.25, 0.25, 0.2598], ["Ga", 0.0, 0.5, 0.2598], ["Ga", 0.25, 0.75, 0.2598], ["Ga", 0.5, 0.0, 0.2598], ["Ga", 0.75, 0.25, 0.2598], ["Ga", 0.5, 0.5, 0.2598], ["Ga", 0.75, 0.75, 0.2598], ["As", 0.125, 0.375, 0.2165], ["As", 0.375, 0.125, 0.2165], ["As", 0.125, 0.875, 0.2165], ["As", 0.375, 0.625, 0.2165], ["As", 0.625, 0.375, 0.2165], ["As", 0.875, 0.125, 0.2165], ["As", 0.625, 0.875, 0.2165], ["As", 0.875, 0.625, 0.2165], ["Ga", 0.0, 0.25, 0.1732], ["Ga", 0.25, 0.0, 0.1732], ["Ga", 0.0, 0.75, 0.1732], ["Ga", 0.25, 0.5, 0.1732], ["Ga", 0.5, 0.25, 0.1732], ["Ga", 0.75, 0.0, 0.1732], ["Ga", 0.5, 0.75, 0.1732], ["Ga", 0.75, 0.5, 0.1732], ["As", 0.125, 0.125, 0.1299], ["As", 0.375, 0.375, 0.1299], ["As", 0.125, 0.625, 0.1299], ["As", 0.375, 0.875, 0.1299], ["As", 0.625, 0.125, 0.1299], ["As", 0.875, 0.375, 0.1299], ["As", 0.625, 0.625, 0.1299], ["As", 0.875, 0.875, 0.1299], ["Ga", 0.0002, 0.9995, 0.0847], ["Ga", 0.2455, 0.2495, 0.0882], ["Ga", 0.9957, 0.5098, 0.0862], ["Ga", 0.2437, 0.7503, 0.0861], ["Ga", 0.4991, 0.0018, 0.0884], ["Ga", 0.7471, 0.2569, 0.0867], ["Ga", 0.5, 0.5042, 0.0869], ["Ga", 0.7461, 0.7546, 0.0862], ["As", 0.1213, 0.376, 0.0442], ["As", 0.3726, 0.1257, 0.0478], ["As", 0.1195, 0.8689, 0.0408], ["As", 0.3669, 0.6211, 0.0421], ["As", 0.6348, 0.3957, 0.0447], ["As", 0.8704, 0.1322, 0.0416], ["As", 0.6243, 0.8892, 0.0414], ["As", 0.8727, 0.6386, 0.043], ["Ga", 0.9546, 0.3003, 0.0048], ["Ga", 0.2551, 0.9956, 0.0048], ["Ga", 0.9772, 0.7649, 0.9934], ["Ga", 0.2766, 0.4551, 0.0021], ["Ga", 0.5024, 0.2616, 0.013], ["Ga", 0.7127, 0.053, 0.9989], ["Ga", 0.4685, 0.7802, 0.0079], ["Ga", 0.7674, 0.5132, 0.9951], ["O", 0.8735, 0.9004, 0.6589], ["O", 0.5402, 0.5759, 0.9042], ["O", 0.3353, 0.8078, 0.8992], ["O", 0.5069, 0.7566, 0.9509], ["O", 0.0338, 0.4777, 0.9035], ["Y", 0.1878, 0.0182, 0.8102], ["O", 0.3224, 0.1424, 0.6524], ["O", 0.6853, 0.9326, 0.7001], ["O", 0.8724, 0.5623, 0.8019], ["O", 0.3342, 0.3675, 0.654], ["O", 0.2922, 0.2415, 0.5839], ["Si", 0.3339, 0.1346, 0.5551], ["O", 0.8115, 0.1337, 0.7893], ["Si", 0.8091, 0.0039, 0.6844], ["O", 0.9616, 0.4883, 0.7366], ["O", 0.4898, 0.9746, 0.6548], ["Si", 0.9302, 0.1319, 0.7598], ["O", 0.5183, 0.7521, 0.5358], ["O", 0.5548, 0.4733, 0.4895], ["Si", 0.8178, 0.6167, 0.8424], ["O", 0.8487, 0.915, 0.8856], ["O", 0.6644, 0.4741, 0.6009], ["O", 0.1164, 0.2597, 0.6325], ["Si", 0.5281, 0.2031, 0.7535], ["Si", 0.3675, 0.6624, 0.7956], ["O", 0.2967, 0.7309, 0.7582], ["Y", 0.4828, 0.5649, 0.6401], ["O", 0.092, 0.8805, 0.5568], ["O", 0.2878, 0.6524, 0.8379], ["O", 0.2286, 0.4673, 0.9485], ["O", 0.7651, 0.114, 0.6581], ["O", 0.5985, 0.1622, 0.9835], ["O", 0.4178, 0.0495, 0.5846], ["Y", 0.4043, 0.3987, 0.9164], ["O", 0.2722, 0.8423, 0.6885], ["Si", 0.2578, 0.2653, 0.6326], ["O", 0.5787, 0.1259, 0.7943], ["Si", 0.0933, 0.0104, 0.5348], ["O", 0.2017, 0.2432, 0.4751], ["O", 0.7693, 0.7479, 0.8301], ["O", 0.207, 0.0861, 0.8938], ["Si", 0.9192, 0.516, 0.5158], ["Si", 0.545, 0.9664, 0.7009], ["O", 0.6345, 0.1327, 0.4552], ["O", 0.9181, 0.6586, 0.6388], ["O", 0.1664, 0.0891, 0.973], ["O", 0.6787, 0.956, 0.8324], ["O", 0.284, 0.4194, 0.5234], ["Si", 0.2823, 0.5093, 0.5633], ["Si", 0.7056, 0.1043, 0.8198], ["O", 0.1741, 0.8573, 0.8417], ["Y", 0.7755, 0.7287, 0.6721], ["O", 0.4767, 0.7472, 0.8074], ["O", 0.7082, 0.1692, 0.8619], ["Si", 0.8496, 0.7238, 0.5249], ["Y", 0.3218, 0.4406, 0.716], ["O", 0.128, 0.4133, 0.6964], ["O", 0.9328, 0.4767, 0.4691], ["O", 0.3581, 0.8858, 0.9778], ["Si", 0.0181, 0.6197, 0.9092], ["O", 0.2517, 0.6378, 0.546], ["O", 0.0295, 0.0628, 0.7837], ["O", 0.0983, 0.2704, 0.9313], ["O", 0.1361, 0.646, 0.4513], ["O", 0.5016, 0.9793, 0.9207], ["Si", 0.6472, 0.4079, 0.7124], ["O", 0.4024, 0.3602, 0.9838], ["O", 0.3143, 0.9582, 0.7636], ["Y", 0.5412, 0.8537, 0.5957], ["O", 0.8181, 0.7901, 0.4826], ["Y", 0.6011, 0.1539, 0.9151], ["Si", 0.6854, 0.1356, 0.6172], ["Si", 0.6135, 0.6802, 0.9274], ["Si", 0.8804, 0.9759, 0.9296], ["Si", 0.7577, 0.3882, 0.6236], ["O", 0.3756, 0.3538, 0.4513], ["O", 0.1363, 0.6888, 0.896], ["O", 0.9536, 0.414, 0.5452], ["Si", 0.2321, 0.7553, 0.8676], ["O", 0.3839, 0.7558, 0.6223], ["O", 0.6621, 0.7826, 0.8968], ["O", 0.7269, 0.4879, 0.7424], ["O", 0.9831, 0.6528, 0.5218], ["O", 0.718, 0.3769, 0.6709], ["O", 0.887, 0.0533, 0.7208], ["Si", 0.329, 0.1296, 0.87], ["O", 0.0051, 0.1038, 0.5533], ["O", 0.3812, 0.5313, 0.7776], ["O", 0.3961, 0.2058, 0.5175], ["O", 0.5254, 0.4725, 0.6994], ["O", 0.6082, 0.3615, 0.9118], ["O", 0.6162, 0.7138, 0.6331], ["O", 0.3844, 0.0127, 0.8489], ["Si", 0.3156, 0.309, 0.4958], ["Si", 0.4425, 0.0977, 0.6321], ["Si", 0.4217, 0.871, 0.9313], ["O", 0.8987, 0.4111, 0.6255], ["O", 0.5539, 0.1868, 0.6313], ["O", 0.3422, 0.7658, 0.4759], ["Si", 0.4839, 0.7914, 0.4889], ["O", 0.2736, 0.1924, 0.8298], ["O", 0.4972, 0.9328, 0.4838], ["Y", 0.5883, 0.5554, 0.5434], ["O", 0.7612, 0.0461, 0.9444], ["O", 0.4864, 0.4246, 0.851], ["O", 0.3175, 0.6091, 0.677], ["O", 0.9075, 0.6462, 0.8793], ["Si", 0.2775, 0.7326, 0.6543], ["O", 0.1455, 0.718, 0.6363], ["O", 0.633, 0.2836, 0.7368], ["O", 0.9957, 0.6483, 0.9564], ["O", 0.9786, 0.2608, 0.7444], ["O", 0.1687, 0.3887, 0.7705], ["O", 0.5149, 0.0898, 0.7223], ["O", 0.7179, 0.5226, 0.8578], ["O", 0.4126, 0.2076, 0.8993], ["O", 0.2411, 0.3863, 0.8785], ["O", 0.6656, 0.0136, 0.5941], ["Y", 0.1605, 0.7487, 0.5115], ["Y", 0.4863, 0.9314, 0.8032], ["Y", 0.0601, 0.5196, 0.6438], ["O", 0.8593, 0.3928, 0.9764], ["Si", 0.1159, 0.1261, 0.9295], ["O", 0.834, 0.6847, 0.7314], ["Si", 0.7411, 0.8514, 0.8622], ["O", 0.7875, 0.5869, 0.5245], ["O", 0.8411, 0.7953, 0.5658], ["O", 0.9094, 0.8868, 0.9661], ["O", 0.4209, 0.5151, 0.5789], ["O", 0.9879, 0.0676, 0.9208], ["Si", 0.3314, 0.8473, 0.7329], ["Si", 0.6018, 0.4636, 0.8767], ["O", 0.4801, 0.8612, 0.7265], ["Y", 0.9874, 0.8152, 0.6113], ["Y", 0.3175, 0.3765, 0.8141], ["Si", 0.0584, 0.3823, 0.7388], ["O", 0.2318, 0.051, 0.5373], ["O", 0.7571, 0.2534, 0.5992], ["O", 0.5738, 0.7151, 0.4596], ["O", 0.1814, 0.4735, 0.5955], ["Si", 0.1452, 0.3987, 0.9145], ["O", 0.7011, 0.6238, 0.9601], ["O", 0.0722, 0.9676, 0.4862], ["Si", 0.8477, 0.5597, 0.7528], ["Y", 0.9824, 0.2698, 0.5863], ["O", 0.411, 0.2791, 0.7597]]}, "structure_after_r2scan": {"lattice_angstrom": [[11.336, 0.0, 0.0], [0.0, 11.336, 0.0], [0.0, 0.0, 32.733]], "sites_fractional": [["Ga", 0.028, 0.989, 0.4347], ["Ga", 0.2513, 0.2592, 0.4212], ["Ga", 0.0173, 0.5413, 0.4286], ["Ga", 0.2607, 0.7145, 0.4266], ["Ga", 0.5273, 0.0158, 0.4396], ["Ga", 0.7225, 0.2141, 0.4239], ["Ga", 0.4924, 0.4574, 0.4406], ["Ga", 0.7153, 0.7513, 0.4386], ["As", 0.1199, 0.3894, 0.387], ["As", 0.3794, 0.1158, 0.3909], ["As", 0.1408, 0.8664, 0.3888], ["As", 0.396, 0.6014, 0.389], ["As", 0.6285, 0.3734, 0.3893], ["As", 0.8926, 0.1184, 0.3941], ["As", 0.6269, 0.8859, 0.3896], ["As", 0.8624, 0.6407, 0.3908], ["Ga", 0.0028, 0.2534, 0.3464], ["Ga", 0.254, 0.0017, 0.3456], ["Ga", 0.9963, 0.7518, 0.3467], ["Ga", 0.2543, 0.5021, 0.3447], ["Ga", 0.4984, 0.2473, 0.3468], ["Ga", 0.7556, 0.0004, 0.3466], ["Ga", 0.5046, 0.7515, 0.3478], ["Ga", 0.7542, 0.5042, 0.3469], ["As", 0.125, 0.125, 0.303], ["As", 0.375, 0.375, 0.303], ["As", 0.125, 0.625, 0.303], ["As", 0.375, 0.875, 0.303], ["As", 0.625, 0.125, 0.303], ["As", 0.875, 0.375, 0.303], ["As", 0.625, 0.625, 0.303], ["As", 0.875, 0.875, 0.303], ["Ga", 0.0, 0.0, 0.2598], ["Ga", 0.25, 0.25, 0.2598], ["Ga", 0.0, 0.5, 0.2598], ["Ga", 0.25, 0.75, 0.2598], ["Ga", 0.5, 0.0, 0.2598], ["Ga", 0.75, 0.25, 0.2598], ["Ga", 0.5, 0.5, 0.2598], ["Ga", 0.75, 0.75, 0.2598], ["As", 0.125, 0.375, 0.2165], ["As", 0.375, 0.125, 0.2165], ["As", 0.125, 0.875, 0.2165], ["As", 0.375, 0.625, 0.2165], ["As", 0.625, 0.375, 0.2165], ["As", 0.875, 0.125, 0.2165], ["As", 0.625, 0.875, 0.2165], ["As", 0.875, 0.625, 0.2165], ["Ga", 0.0, 0.25, 0.1732], ["Ga", 0.25, 0.0, 0.1732], ["Ga", 0.0, 0.75, 0.1732], ["Ga", 0.25, 0.5, 0.1732], ["Ga", 0.5, 0.25, 0.1732], ["Ga", 0.75, 0.0, 0.1732], ["Ga", 0.5, 0.75, 0.1732], ["Ga", 0.75, 0.5, 0.1732], ["As", 0.125, 0.125, 0.1299], ["As", 0.375, 0.375, 0.1299], ["As", 0.125, 0.625, 0.1299], ["As", 0.375, 0.875, 0.1299], ["As", 0.625, 0.125, 0.1299], ["As", 0.875, 0.375, 0.1299], ["As", 0.625, 0.625, 0.1299], ["As", 0.875, 0.875, 0.1299], ["Ga", 0.0014, 0.9966, 0.0845], ["Ga", 0.2467, 0.2476, 0.0879], ["Ga", 0.9966, 0.5077, 0.0862], ["Ga", 0.245, 0.7479, 0.086], ["Ga", 0.4997, 0.0004, 0.0879], ["Ga", 0.7488, 0.2547, 0.0865], ["Ga", 0.5008, 0.5028, 0.0867], ["Ga", 0.7464, 0.7536, 0.086], ["As", 0.1206, 0.3725, 0.0442], ["As", 0.3711, 0.1217, 0.0469], ["As", 0.1168, 0.8612, 0.0407], ["As", 0.3656, 0.6158, 0.0415], ["As", 0.6349, 0.3917, 0.0445], ["As", 0.8699, 0.127, 0.0413], ["As", 0.6236, 0.8853, 0.0407], ["As", 0.8708, 0.6331, 0.0431], ["Ga", 0.9553, 0.2936, 0.0052], ["Ga", 0.2523, 0.9887, 0.0054], ["Ga", 0.974, 0.7546, 0.9925], ["Ga", 0.2758, 0.4485, 0.0013], ["Ga", 0.5031, 0.2566, 0.0126], ["Ga", 0.7115, 0.0478, 0.9983], ["Ga", 0.467, 0.7751, 0.0078], ["Ga", 0.766, 0.5067, 0.9948], ["O", 0.8651, 0.8776, 0.6593], ["O", 0.5356, 0.5644, 0.9047], ["O", 0.329, 0.793, 0.9002], ["O", 0.5034, 0.7476, 0.951], ["O", 0.0274, 0.463, 0.9038], ["Y", 0.1817, 0.998, 0.8084], ["O", 0.3154, 0.1213, 0.6541], ["O", 0.6756, 0.9098, 0.6996], ["O", 0.863, 0.5461, 0.8003], ["O", 0.3303, 0.3473, 0.6537], ["O", 0.2637, 0.2154, 0.5848], ["Si", 0.3244, 0.1171, 0.5555], ["O", 0.81, 0.1196, 0.7892], ["Si", 0.7993, 0.9826, 0.6837], ["O", 0.9528, 0.4683, 0.7356], ["O", 0.48, 0.9539, 0.6555], ["Si", 0.925, 0.114, 0.7582], ["O", 0.5121, 0.7385, 0.534], ["O", 0.5475, 0.4656, 0.4905], ["Si", 0.8122, 0.6026, 0.8411], ["O", 0.8438, 0.9013, 0.8854], ["O", 0.6623, 0.4555, 0.5993], ["O", 0.1096, 0.2419, 0.6392], ["Si", 0.5226, 0.1792, 0.7523], ["Si", 0.3618, 0.6438, 0.7958], ["O", 0.2862, 0.7045, 0.7579], ["Y", 0.4773, 0.5396, 0.6391], ["O", 0.0823, 0.8712, 0.5576], ["O", 0.2851, 0.6372, 0.8386], ["O", 0.2234, 0.4527, 0.948], ["O", 0.7551, 0.0909, 0.657], ["O", 0.5976, 0.1562, 0.9828], ["O", 0.4078, 0.0351, 0.5856], ["Y", 0.3983, 0.3838, 0.9155], ["O", 0.2594, 0.8182, 0.6885], ["Si", 0.2495, 0.243, 0.6357], ["O", 0.5783, 0.118, 0.7949], ["Si", 0.0907, 0.999, 0.5342], ["O", 0.2004, 0.2249, 0.4734], ["O", 0.7661, 0.7349, 0.8293], ["O", 0.2104, 0.0673, 0.8973], ["Si", 0.9089, 0.512, 0.5123], ["Si", 0.5346, 0.938, 0.7013], ["O", 0.6287, 0.1303, 0.4548], ["O", 0.9091, 0.6382, 0.6385], ["O", 0.1563, 0.08, 0.9752], ["O", 0.6753, 0.9424, 0.8311], ["O", 0.2668, 0.3991, 0.5236], ["Si", 0.2669, 0.4897, 0.5631], ["Si", 0.7041, 0.0906, 0.8197], ["O", 0.169, 0.8415, 0.842], ["Y", 0.7608, 0.7058, 0.6688], ["O", 0.4693, 0.7332, 0.8054], ["O", 0.7091, 0.1526, 0.8624], ["Si", 0.8396, 0.718, 0.5244], ["Y", 0.3194, 0.4249, 0.7163], ["O", 0.1268, 0.4029, 0.698], ["O", 0.9169, 0.4762, 0.4651], ["O", 0.3552, 0.8782, 0.978], ["Si", 0.0122, 0.6053, 0.9086], ["O", 0.2303, 0.6178, 0.547], ["O", 0.0257, 0.043, 0.7807], ["O", 0.0949, 0.2562, 0.9305], ["O", 0.1302, 0.6424, 0.4505], ["O", 0.4951, 0.9689, 0.9199], ["Si", 0.6456, 0.3791, 0.7098], ["O", 0.4028, 0.3557, 0.9835], ["O", 0.3072, 0.9315, 0.7628], ["Y", 0.5284, 0.8365, 0.5942], ["O", 0.8039, 0.7885, 0.4835], ["Y", 0.5977, 0.1427, 0.9142], ["Si", 0.6741, 0.117, 0.6167], ["Si", 0.6085, 0.67, 0.9271], ["Si", 0.8771, 0.9645, 0.9289], ["Si", 0.7576, 0.3659, 0.6203], ["O", 0.3721, 0.3445, 0.4523], ["O", 0.1318, 0.6724, 0.896], ["O", 0.9503, 0.4097, 0.5402], ["Si", 0.2278, 0.7399, 0.8679], ["O", 0.3716, 0.7423, 0.6206], ["O", 0.6558, 0.7706, 0.8956], ["O", 0.7213, 0.4355, 0.7472], ["O", 0.9725, 0.6491, 0.5185], ["O", 0.7264, 0.3697, 0.6693], ["O", 0.8755, 0.0346, 0.7203], ["Si", 0.3243, 0.1107, 0.8694], ["O", 0.0162, 0.105, 0.5515], ["O", 0.3767, 0.5115, 0.7783], ["O", 0.3896, 0.1953, 0.5201], ["O", 0.5261, 0.451, 0.6983], ["O", 0.6031, 0.3493, 0.9112], ["O", 0.6044, 0.6906, 0.6287], ["O", 0.3811, 0.9968, 0.8467], ["Si", 0.3103, 0.2934, 0.4955], ["Si", 0.4348, 0.0774, 0.6334], ["Si", 0.4161, 0.86, 0.9311], ["O", 0.9, 0.3858, 0.6196], ["O", 0.5443, 0.1671, 0.6339], ["O", 0.3359, 0.7557, 0.4763], ["Si", 0.4785, 0.7813, 0.4874], ["O", 0.2608, 0.1726, 0.8305], ["O", 0.4932, 0.923, 0.4829], ["Y", 0.5822, 0.5433, 0.5448], ["O", 0.7593, 0.0364, 0.944], ["O", 0.4799, 0.4138, 0.8509], ["O", 0.3168, 0.5899, 0.6759], ["O", 0.9033, 0.6302, 0.8777], ["Si", 0.2701, 0.7117, 0.6534], ["O", 0.1378, 0.691, 0.6361], ["O", 0.6202, 0.2451, 0.7257], ["O", 0.9868, 0.6371, 0.9555], ["O", 0.9743, 0.2424, 0.7429], ["O", 0.1612, 0.3696, 0.7717], ["O", 0.5012, 0.051, 0.7288], ["O", 0.7111, 0.5114, 0.8572], ["O", 0.4098, 0.1945, 0.8964], ["O", 0.235, 0.3728, 0.8778], ["O", 0.6488, 0.9958, 0.5935], ["Y", 0.1541, 0.7392, 0.5117], ["Y", 0.4829, 0.9167, 0.8004], ["Y", 0.0473, 0.5018, 0.6458], ["O", 0.8602, 0.3868, 0.9776], ["Si", 0.1129, 0.112, 0.9301], ["O", 0.7986, 0.6433, 0.7275], ["Si", 0.7369, 0.8383, 0.8613], ["O", 0.7778, 0.5809, 0.5231], ["O", 0.834, 0.7823, 0.5668], ["O", 0.9069, 0.8774, 0.966], ["O", 0.4054, 0.497, 0.5786], ["O", 0.9863, 0.0534, 0.9195], ["Si", 0.3221, 0.82, 0.7324], ["Si", 0.5954, 0.4525, 0.8766], ["O", 0.47, 0.8279, 0.7239], ["Y", 0.9814, 0.7958, 0.6119], ["Y", 0.3118, 0.3557, 0.814], ["Si", 0.0533, 0.3649, 0.739], ["O", 0.2332, 0.0276, 0.5342], ["O", 0.7377, 0.2345, 0.5982], ["O", 0.5656, 0.7072, 0.4567], ["O", 0.1634, 0.4432, 0.5937], ["Si", 0.1399, 0.3848, 0.914], ["O", 0.6972, 0.6167, 0.9601], ["O", 0.0638, 0.9536, 0.4863], ["Si", 0.8314, 0.5269, 0.7521], ["Y", 0.0288, 0.2787, 0.5799], ["O", 0.4086, 0.2591, 0.7597]]}, "definitions": "The barrier for holes is the channel's valence edge less the insulator's, and that for electrons is the insulator's conduction edge less the channel's. By our own rule, the glass's valence edge passes over one filled level for every 20 anions, which in oxides usually puts it 0.2 to 0.7 eV under the highest, and with nitrogen can put it further. Its conduction edge passes over up to as many empty levels that are spread over fewer than ten atoms.", "run_times": ["r²SCAN and HSE06 on the channel's crystal in our DFT code (8 atoms): 46 s on 16 vCPUs (Intel Xeon).", "melt, quench and vibrations of the glass with PET-MAD, 6 runs (114 atoms): 1,018 to 1,078 s each on 4 vCPUs (Intel Xeon).", "r²SCAN relaxation of the glass in our DFT code, 6 runs (114 atoms): 362 to 572 s each on 16 vCPUs (AMD EPYC, Intel Xeon).", "levels of the glass in our DFT code, once with HSE06 and twice with dielectric-dependent PBE0, 6 runs (114 atoms): 192 to 746 s each on 16 vCPUs (AMD EPYC, Intel Xeon).", "melt and quench of the insulator on the channel with PET-MAD, 10 runs (234 atoms): 440 to 1,219 s each on 16 vCPUs (AMD EPYC, Intel Xeon).", "r²SCAN relaxation of the stack in our DFT code, 10 runs (234 atoms): 242 to 496 s each on 16 vCPUs (AMD EPYC, Intel Xeon)."]}